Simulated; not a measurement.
{"formula": "SrZnPdF6", "space_group": "P312", "property": "relaxed structure and formation energy", "method": {"name": "r²SCAN", "program": "dft", "known_error": "On oxides and halides in our tests, it missed measured formation enthalpies by 0.07 eV per atom and volumes by 1% on average. Its competing phases and elements may have used any of our builds. Put on one zero, their energies agreed within 0.13 meV per atom in nine of ten, but about one magnetic run in fifty ended in another state."}, "notes": ["A learned potential took the relaxation's first steps, and DFT finished it. No distortion of lower symmetry was looked for, except any that an order of spins or orbitals brings, so the crystal may be unstable against one.", "The hull is built from a list of measured and predicted phases of these elements, in the same method. Most of those were relaxed by a learned potential and then loosely by DFT, which in a few left the potential's cell as it was.", "In our tests the cohesive energies of 22 transition metals missed by 0.4 eV per atom on average, and a compound carries its elements' errors in proportion.", "Our list of phases has no other structure of this formula, so none was compared.", "r²SCAN can choose the wrong magnetic order, or give one to a crystal that really has none."], "caution": "Some of these results are doubtful; see the notes after them.", "values": {"formation_energy_eV_per_atom": -2.713, "energy_above_hull_meV_per_atom": 42, "cohesive_energy_eV_per_atom": 4.12, "band_gap_eV": 2.37, "gap_is_direct": false, "least_direct_gap_eV": 2.79, "density_g_per_cm3": 4.58, "volume_Å3_per_atom": 15.04, "magnetic_order": "ferromagnetic", "kind_of_order_is_decided_in_this_method": false, "net_moment_μB_per_formula_unit": 2.0, "dimensions_of_bonding": 3, "is_polar": false, "nearest_neighbours_Å": {"Zn–F": 2.04, "Pd–F": 2.18, "Sr–F": 2.44}, "neighbours": {"Sr": "6 F at 2.44 Å [SrF₆ octahedron, angles 88 to 95°]", "Zn": "6 F at 2.04 Å [ZnF₆ octahedron, angles 86 to 92°]", "Pd": "6 F at 2.18 Å [PdF₆ octahedron, angles 79 to 95°]", "F": "1 Zn at 2.04 Å, 1 Pd at 2.18 Å (Zn–F–Pd 98°) and 1 Sr at 2.44 Å"}, "shortest_distances_of_other_pairs_Å": {"Zn–Pd": 3.17}, "lowest_mixture_of_other_formulas": [{"formula": "SrPdF4", "space_group": "I4/mcm", "share_of_atoms": 0.667, "formation_energy_eV_per_atom": -2.837, "structure_is_from": "the Materials Project"}, {"formula": "ZnF2", "space_group": "P4_2/mnm", "share_of_atoms": 0.333, "formation_energy_eV_per_atom": -2.591, "structure_is_from": "the Materials Project"}], "energy_above_that_mixture_meV_per_atom": 42}, "structure": {"cell": {"a": 5.49, "c": 5.186}, "sites": [["Sr", "1a", 0, 0, 0], ["Zn", "1d", "1/3", "2/3", 0.5], ["Pd", "1f", "2/3", "1/3", 0.5], ["F", "6l", 0.0196, 0.3649, 0.7186]], "relaxed_in": "r²SCAN", "before_relaxation": {"source": "a calculated one from the Alexandria database", "space_group": "P312", "cell": {"a": 5.584, "c": 5.223}, "sites": [["Sr", "1a", 0, 0, 0], ["Zn", "1d", "1/3", "2/3", 0.5], ["Pd", "1f", "2/3", "1/3", 0.5], ["F", "6l", 0.0182, 0.3635, 0.7197]]}}, "notes_on_the_results": {"notes": ["Another state ties with parallel spins, which are shown by convention.", "The lowest orders that were compared lie within 1 meV per magnetic atom of each other, so in this method the crystal would order only below about 10 K, if at all, unless other pairs of spins couple more strongly.", "Through its 6 F, Sr shares corners with 6 Zn and 6 Pd. Through its 6 F, Zn shares edges with 3 Pd, and corners with 6 Sr. Through its 6 F, Pd shares edges with 3 Zn, and corners with 6 Sr.", "The formation energy is relative to fcc Sr (ferromagnetic in r²SCAN, unlike the real metal; the moments lower that metal by about 8 meV per Sr atom), hcp Zn, fcc Pd (ferromagnetic in r²SCAN, unlike the real metal; the moments lower that metal by about 10 meV per Pd atom) and F₂ molecules.", "The magnetic order is undecided, since the lowest states are too close to rank with confidence.", "The gap depends on the order: in r²SCAN and on the same k-points, another state, with opposed spins and no net moment, has a gap that is 0.07 eV wider.", "The band gap runs from the top of the valence bands at a point near k = (0.34, 0.32, 0.15) in the majority spin to the bottom of the conduction bands at L in the other. The least direct gap within one spin lies at L. Here k is in the reciprocal axes of the conventional cell.", "Without a U, the gap in r²SCAN of a compound with moments on an open d shell can be several times too narrow."]}, "run_times": {"relaxation_and_ground_state": ["The learned potential PET-MAD, first guess at the structure, which DFT may not use (9 atoms): 17 s on 4 vCPUs (Intel Xeon).", "r²SCAN single point, 10 runs: from 9 s (9 atoms, 81 k-points, light settings) to 28 s (9 atoms, 392 k-points, spin-polarised) on 4 vCPUs (AMD EPYC), summing to 2.7 min.", "r²SCAN single point (18 atoms, 196 k-points, spin-polarised): 13 s on 16 vCPUs (AMD EPYC).", "r²SCAN relaxation (9 atoms, 81 k-points, spin-polarised, 4 steps): 17 s on 4 vCPUs (AMD EPYC).", "r²SCAN single point with band energies (9 atoms, 392 k-points, bands at 68 k-points, spin-polarised): 14 s on 16 vCPUs (AMD EPYC).", "r²SCAN single point with band energies, 2 runs (9 atoms, 392 k-points, spin-polarised): 29 s (bands at 21 k-points) and 35 s (bands at 31 k-points) on 4 vCPUs (AMD EPYC).", "Together these used 25 vCPU-minutes."]}}